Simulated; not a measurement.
{"formula": "Ca4PdPt2Ag", "space_group": "R-3m", "property": "orbital make-up of the electronic states", "method": {"name": "r²SCAN, with Löwdin's projections of the states", "program": "our DFT code", "known_error": "In our tests on 61 crystals, our DFT code and VASP agreed within 0.05 eV on a centre and 1 point on a share nine times in ten, but another choice of orbitals often changes a share by 10 to 60% of itself, and typically moves a centre by 0.1 eV, or by 0.3 for an early metal's d and 0.7 for a metal's p."}, "notes": ["Our DFT code projects the states on free atoms' orbitals, made orthogonal by Löwdin's method, and our own script averages over energy, so counts and shares are approximate.", "A shell's centre is the mean energy of the middle 80% of its filled states, over all its element's atoms, and its marks are the means around their 10% and 90% points. Its count includes its share of the bonds, so a formally empty shell has one too.", "Energies are from the Fermi level, and states are counted down to −12 eV. A shell may have gaps between its marks, so its centre is a mean and needn't be a level. Weight in a distant band can pull a mark far out, and the centre too.", "Densities of states are of both spins, and are converged to about 5%, except beside narrow peaks and in dips. Those at the Fermi level are averaged over about 0.1 eV, so beside a steep edge they take in its tail.", "The empty d shell of Ca is projected on for the shares, and not for the counts.", "The d shell of Ca is wide enough to take in part of the neighbours' states, so its weight at the Fermi level can be too high.", "These states are calculated without spin–orbit coupling, which would split Pt 5d."], "caution": "Some of these results are doubtful; see the notes after them.", "structure": {"cell": {"a": 4.978, "c": 24.38}, "sites": [["Ca", "6c", 0, 0, 0.1222], ["Ca", "6c", 0, 0, 0.3723], ["Pd", "3a", 0, 0, 0], ["Pt", "6c", 0, 0, 0.2483], ["Ag", "3b", 0, 0, 0.5]], "relaxed_in": "r²SCAN", "starting_structure": "a calculated one from the Alexandria database"}, "values": {"filled_shells": {"Pd 4d": {"electrons_per_atom": 9.7, "centre_eV": -2.79, "lower_mark_eV": -3.5, "upper_mark_eV": -2.0}, "Pt 5d": {"electrons_per_atom": 9.5, "centre_eV": -2.85, "lower_mark_eV": -3.5, "upper_mark_eV": -2.1}, "Ag 4d": {"electrons_per_atom": 9.9, "centre_eV": -5.28, "lower_mark_eV": -5.4, "upper_mark_eV": -4.9}}, "states_at_the_fermi_level_per_eV_per_atom": 0.26, "mean_states_per_eV_per_atom_in_ranges_from_the_fermi_level": {"−1.5 to 0 eV": 0.31, "−0.3 to 0 eV": 0.23, "0 to 0.3 eV": 0.37, "0 to 1.5 eV": 0.51}, "shares_at_the_fermi_level_percent": {"Ca 3d": 33, "Pt 5d": 13, "Pd 4d": 3, "Ag 4d": 1, "the rest": 50}, "states_at_the_fermi_level_per_eV_per_atom_of_its_element": {"Ca 3d": 0.17, "Pd 4d": 0.052, "Pt 5d": 0.13, "Ag 4d": 0.014}}, "ground_state": {"method": "r²SCAN", "program": "our DFT code", "energy_above_hull_meV_per_atom": 28, "magnetic_order": "none"}, "notes_on_the_results": {"notes": ["Within 1.5 eV of the Fermi level the density of states, per eV and atom and averaged over about 0.1 eV, is highest (0.60) at +0.85 eV. Within 1.5 eV of the Fermi level it is lowest (0.18) at −0.70 eV.", "The rest of the states lies in shells that aren't named, such as most elements' outer s, or in no orbital, as between the atoms. At the Fermi level it is so large that the named shells are a poor description. Most metals' empty p shells aren't projected on, so their neighbours' counts and shares take in part of that weight."]}, "run_times": {"this_property": ["Our DFT code, r²SCAN single point with density of states, 2 runs (8 atoms, 9×9×9 k-mesh, 16×16×16 k-mesh for the density of states): 24 to 28 s each on 16 vCPUs (AMD EPYC).", "Of these, the runs added for the analysis of the shells (methods run: r²SCAN) used 7.5 vCPU-minutes.", "Of these, the runs added for the analysis of the Fermi level (methods run: r²SCAN) used 6.4 vCPU-minutes.", "A calculation may also rest on runs that weren't added for it."]}}